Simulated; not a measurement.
{"formula": "Zr2TiNi3PdAs4", "space_group": "Pm", "property": "band gap", "method": {"name": "HSE06, without phonons or spin–orbit coupling", "program": "dft", "known_error": "In our tests HSE06 closed several narrow gaps, of up to 0.3 eV, and an optical one of 0.75 eV. A zero can also be false where the real crystal has a lower symmetry."}, "structure": {"cell": {"a": 6.372, "b": 3.81, "c": 7.254, "beta": 90.94}, "sites": [["Zr", "1a", 0, 0, 0], ["Zr", "1b", 0.0672, 0.5, 0.617], ["Ti", "1a", 0.5073, 0, 0.1342], ["Ni", "1a", 0.3877, 0, 0.7493], ["Ni", "1a", 0.9125, 0, 0.3647], ["Ni", "1b", 0.1648, 0.5, 0.252], ["Pd", "1b", 0.6792, 0.5, 0.8697], ["As", "1a", 0.3019, 0, 0.4257], ["As", "1a", 0.7627, 0, 0.6621], ["As", "1b", 0.296, 0.5, 0.9427], ["As", "1b", 0.7757, 0.5, 0.2176]], "relaxed_in": "r²SCAN", "starting_structure": "a calculated one from the Open Quantum Materials Database"}, "values": {"band_gap_eV": 0.0}, "ground_state": {"method": "r²SCAN", "program": "dft", "energy_above_hull_meV_per_atom": 36, "band_gap_eV": 0.0, "magnetic_order": "none"}, "notes_on_the_results": {"notes": ["The valence and conduction bands overlap, by at least 0.42 eV."]}, "run_times": {"this_property": ["HSE06 single point with band energies (11 atoms, 105 k-points, bands at 15 k-points): 46 s on 16 vCPUs (AMD EPYC)."]}}